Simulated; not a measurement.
{"reaction": "SiEt4 + H2O → SiEt3(OH) + C2H6", "what": "Exchange of Et in tetraethylsilane with H2O, in the gas", "ligands": {"Et": "ethyl", "OH": "hydroxo"}, "about": "Each species is calculated as one uncharged molecule in vacuum, in its lowest form found, whatever its form in a real solid, liquid or vapour. Molecules are chosen to fill series, and some have never been made.", "series": ["Exchange of Et in MEt4 with H2O, in the gas", "Exchange of X in SiX4 with H2O, in the gas", "Exchange of Et in SiEt4 with a co-reactant, in the gas"], "method": {"program": "The DFT code, in Gaussian basis sets, with all electrons and scalar relativity (X2C).", "structures": "Shapes, conformers and spins were searched with the learned potential OrbMol-v2. The lowest few of each spin were then relaxed in PBE0-D3(BJ), which also gave the harmonic vibrations. That used x2c-TZVPPall on C and H, and the energies' basis on other atoms.", "energies": "Single points on those structures, each with a search for lower electronic states, in x2c-TZVPPall (quadruple zeta from K on) with added diffuse functions, and with no counterpoise correction. Open shells are unrestricted, and so is a singlet where that lowers it. Each species has the spin that is lowest in ωB97M-V, which is the main method. ωB97M(2) is a double hybrid.", "CCSD(T)": "On restricted Hartree–Fock orbitals, in x2c-TZVPPall, plus MP2's change on going to x2c-QZVPPall with added diffuse functions. Hf to Hg instead have cc-pwCVTZ-PP and cc-pwCVQZ-PP, with core potentials. The valence is correlated, with any shells just under it, and the rest is frozen. It isn't extrapolated to a complete basis.", "thermal_terms": "An ideal gas at 1 bar, of rigid rotors with PBE0-D3(BJ)'s unscaled harmonic vibrations. The entropy of modes under about 100 cm⁻¹ is damped by Grimme's formula. Only one conformer counts, so entropies and free energies of floppy molecules are rough. All the methods share these terms, and the spin–orbit shift.", "charges_and_bond_orders": "Intrinsic charges and spin populations come from the DFT code's own form of intrinsic atomic orbitals, and bond orders are Wiberg–Mayer indices in similar orbitals.", "spin_orbit_coupling": "Only degenerate radicals' first-order lowering is counted, from their PBE0 orbitals, or for a free atom from the DFT code's built-in PBE atom."}, "check_against_measurements": "On 30 measured exchange enthalpies (nearly all the mean, per ligand, of replacing all of a centre's halides, methyls or hydrides with HF or water), ωB97M-V is off by a mean of 5 kJ/mol (11%), and passes the marks that were set beforehand. Its changes between like molecules are 19% off, and 58 of the 58 clear ones have the right sign. The other methods' mean errors are PBE0-D3(BJ) 15% on 32, r²SCAN-D4 10% on 32, ωB97M(2) 9.7%, CCSD(T) 7.6%. Cases that the two ωB97M functionals were probably fitted to don't count for those.", "check_of_the_search": "Of 139 random reactions that were searched again, with 2.5 times the effort and other random starts, 0 of 263 species and 2 of 32 saddles came out over 4 kJ/mol lower. The largest fall in a barrier was 41 kJ/mol (13%). The reaction enthalpies moved by a mean of 0.1 kJ/mol (0.04%). That leaves out 1 whose repeat hadn't ended.", "products_less_reactants": {"enthalpy_at_298_K_kJ_per_mol": {"ωB97M-V": -102.1, "PBE0-D3(BJ)": -95.7, "r²SCAN-D4": -107.0, "ωB97M(2)": -103.0, "CCSD(T)": -102.4}, "agreement": "The 5 values agree on its sign. They span 11 kJ/mol, or 11% of ωB97M-V's.", "its_parts_kJ_per_mol": {"ωB97M-V electronic energy": -103.5, "spin–orbit shift": 0.0, "PBE0-D3(BJ) zero-point energy": 4.2, "heating to 298 K": -2.8}, "PBE0-D3(BJ)_entropy_at_298_K_J_per_mol_K": 24, "ωB97M-V_Gibbs_energy_at_1_bar_kJ_per_mol": {"298 K": -109, "500 K": -115, "700 K": -120}, "D3(BJ)_dispersion's_part_of_PBE0's_value_kJ_per_mol": 9.8}, "barrier": {"path": "One step, in the reactant's spin, in which one molecule of the co-reactant binds to the centre, and passes a hydrogen to the leaving ligand's donor atom. No other mechanism was searched, and one may be faster. Any complex of the two reactants isn't calculated here. Where a Lewis acid meets a base such as NH3 or H2O, the barrier from their complex can be higher by 100 kJ/mol or more.", "search": "It's the lowest found in 40 tries with the learned potential OrbMol-v2, refined in PBE0-D3(BJ). Only the potential's own saddle, which lies close by, was followed downhill to both sides.", "check_against_measurements": "This kind of step is unchecked, as the check had no such case. A check on 9 measured activation energies (of β-hydride elimination from alkyls of B, Al and Ga, and of the decay of SiH4, Si2H6 and GeH4) missed its marks, as only 5 gave a saddle in PBE0. With ωB97M-V added for such saddles, 9 of the same cases give one, and ωB97M-V is off by a mean of 10 kJ/mol (6.3%), and most on Si2H6, whose saddle lies under its products. Its changes between like molecules are 83% off, and too few are clear for a verdict.", "from_the_separate_reactants_to_the_saddle_without_tunnelling": {"enthalpy_at_298_K_kJ_per_mol": {"ωB97M-V": 203.1, "PBE0-D3(BJ)": 197.9, "r²SCAN-D4": 189.1, "ωB97M(2)": 209.7, "CCSD(T)": 210.3}, "agreement": "The 5 values agree on its sign. They span 21 kJ/mol, or 10% of ωB97M-V's.", "its_parts_kJ_per_mol": {"ωB97M-V electronic energy": 209.6, "spin–orbit shift": 0.0, "PBE0-D3(BJ) zero-point energy": -0.2, "heating to 298 K": -6.3}, "PBE0-D3(BJ)_entropy_at_298_K_J_per_mol_K": -151, "ωB97M-V_Gibbs_energy_at_1_bar_kJ_per_mol": {"298 K": 248, "500 K": 278, "700 K": 307}, "D3(BJ)_dispersion's_part_of_PBE0's_value_kJ_per_mol": -10.1}, "saddle_in_PBE0-D3(BJ)": {"imaginary_wavenumber_cm⁻¹": 891, "breaking": [{"bond": "O–H", "length_Å": 1.089, "order": 0.52}, {"bond": "Si–C", "length_Å": 2.282, "order": 0.42}], "forming": [{"bond": "C–H", "length_Å": 1.514, "order": 0.25}, {"bond": "Si–O", "length_Å": 1.965, "order": 0.4}], "moving_hydrogen's_intrinsic_charge_e": 0.36, "centre's_intrinsic_charge_e": 1.22, "atoms_Å": "Si 0.000 0.000 0.000; C -2.913 -0.135 -0.288; C -1.782 0.336 0.618; H -2.872 0.355 -1.263; H -2.858 -1.211 -0.472; H -3.899 0.067 0.140; H -1.871 -0.141 1.601; H -1.893 1.409 0.817; C 1.150 2.298 1.263; C 1.012 0.783 1.390; H 1.694 2.730 2.105; H 1.692 2.577 0.355; H 0.173 2.789 1.233; H 0.506 0.543 2.331; H 2.003 0.325 1.440; C 1.808 -0.766 -2.672; C 1.831 0.015 -1.362; H 1.300 -0.209 -3.464; H 2.812 -1.001 -3.039; H 1.276 -1.713 -2.563; H 2.364 -0.546 -0.594; H 2.443 0.923 -1.488; C -0.617 -2.595 1.096; C 0.003 -1.892 -0.109; H -0.524 -3.680 1.008; H -0.128 -2.303 2.029; H -1.678 -2.368 1.201; H -0.535 -2.180 -1.019; H 1.028 -2.239 -0.254; O -0.373 1.267 -1.456; H 0.673 0.975 -1.540; H -0.527 2.169 -1.155"}}, "rates": {"method": "Transition-state theory for this one path, with no tunnelling or recrossing, for a free precursor molecule in 100 Pa of the co-reactant. It's capped where the step or its reverse would outrun the collisions of hard spheres 5 Å across. Where the two bind by over about 90 kJ/mol, most of the precursor can be held as their complex, and reacts more slowly than this. It's the forward rate alone, in the high-pressure limit, so a small molecule at a reactor's pressure can be far slower, and a surface far faster. The rates aren't checked against measurements, and an error of 10 kJ/mol changes one 8-fold at 300 °C. The methods share their entropies, whose error can be tenfold too, and isn't in the spread.", "200 °C": {"log10_of_the_rate_per_s": {"ωB97M-V": -20.2, "PBE0-D3(BJ)": -19.7, "r²SCAN-D4": -18.7, "ωB97M(2)": -21.0, "CCSD(T)": -21.1}, "spread_across_methods_in_powers_of_ten": 2.3, "in_ωB97M-V": {"set_by": "the saddle", "ΔH_kJ_per_mol": 203, "log10_of_the_prefactor_of_exp(−ΔH/RT)_per_s": 2.2}}, "300 °C": {"log10_of_the_rate_per_s": {"ωB97M-V": -16.2, "PBE0-D3(BJ)": -15.7, "r²SCAN-D4": -14.9, "ωB97M(2)": -16.8, "CCSD(T)": -16.9}, "spread_across_methods_in_powers_of_ten": 1.9, "in_ωB97M-V": {"set_by": "the saddle", "ΔH_kJ_per_mol": 204, "log10_of_the_prefactor_of_exp(−ΔH/RT)_per_s": 2.3}}, "400 °C": {"log10_of_the_rate_per_s": {"ωB97M-V": -13.4, "PBE0-D3(BJ)": -13.0, "r²SCAN-D4": -12.3, "ωB97M(2)": -13.9, "CCSD(T)": -13.9}, "spread_across_methods_in_powers_of_ten": 1.6, "in_ωB97M-V": {"set_by": "the saddle", "ΔH_kJ_per_mol": 204, "log10_of_the_prefactor_of_exp(−ΔH/RT)_per_s": 2.5}}}, "species": [{"species": "SiEt4", "name": "tetraethylsilane", "formula": "C8H20Si", "spin": "singlet", "starts_relaxed": {"by the learned potential": 32, "by DFT, until clearly higher": 3}, "in_PBE0-D3(BJ)": {"bonds_to_the_centre": [{"ligand": "Et", "count": 4, "distances_Å": {"Si–C": 1.884}, "bond_order": 0.88, "relaxed_force_constant_N_per_m": 272, "ligand's_intrinsic_charge_e": -0.28}], "angles_degrees": {"C–Si–C": [109, 110]}, "centre's_charge_e": {"intrinsic": 1.14, "Bader": 2.81}, "dipole_moment_D": 0.0, "highest_filled_level_eV": -7.64, "orbital_gap_eV": 7.41, "zero_point_energy_kJ_per_mol": 690.2, "entropy_at_298_K_J_per_mol_K": 475, "strongest_harmonic_infrared_bands_[cm⁻¹,km/mol]": [[735, 165], [745, 73], [1039, 93], [3038, 207], [3108, 273]], "atoms_Å": "Si 0.000 0.000 0.000; C 0.642 1.470 2.382; C 1.039 0.254 1.551; H -0.393 1.399 2.725; H 0.727 2.394 1.806; H 1.270 1.582 3.269; H 0.973 -0.655 2.159; H 2.090 0.328 1.252; C -2.111 -1.330 1.420; C -1.816 -0.175 0.469; H -1.566 -1.222 2.361; H -3.173 -1.397 1.666; H -1.817 -2.290 0.988; H -2.399 -0.286 -0.451; H -2.148 0.771 0.911; C 1.610 1.725 -1.638; C 0.185 1.482 -1.149; H 1.994 0.866 -2.193; H 1.673 2.593 -2.298; H 2.294 1.901 -0.804; H -0.191 2.369 -0.628; H -0.486 1.339 -2.002; C -0.152 -1.880 -2.165; C 0.592 -1.562 -0.872; H -1.221 -2.019 -1.989; H -0.049 -1.072 -2.894; H 0.220 -2.792 -2.637; H 0.504 -2.399 -0.171; H 1.664 -1.459 -1.069"}}, {"species": "H2O", "name": "water", "formula": "H2O", "smiles": "O", "spin": "singlet"}, {"species": "SiEt3(OH)", "name": "triethyl(hydroxy)silane", "formula": "C6H16OSi", "spin": "singlet", "starts_relaxed": {"by the learned potential": 32, "by DFT, until clearly higher": 3}, "in_PBE0-D3(BJ)": {"bonds_to_the_centre": [{"ligand": "Et", "count": 3, "distances_Å": {"Si–C": 1.878}, "bond_order": 0.84, "relaxed_force_constant_N_per_m": 275, "ligand's_intrinsic_charge_e": -0.31}, {"ligand": "OH", "count": 1, "distances_Å": {"Si–O": 1.663}, "bond_order": 0.79, "relaxed_force_constant_N_per_m": 426, "ligand's_intrinsic_charge_e": -0.46}], "angles_degrees": {"C–Si–C": [110, 112], "C–Si–O": [105, 109, 110]}, "centre's_charge_e": {"intrinsic": 1.36, "Bader": 2.94}, "dipole_moment_D": 1.24, "highest_filled_level_eV": -7.5, "orbital_gap_eV": 7.21, "zero_point_energy_kJ_per_mol": 554.9, "entropy_at_298_K_J_per_mol_K": 459, "strongest_harmonic_infrared_bands_[cm⁻¹,km/mol]": [[166, 70], [738, 99], [827, 276], [3038, 121], [3108, 169]], "atoms_Å": "Si 0.000 0.000 0.000; C -2.459 0.897 1.152; C -1.729 0.712 -0.176; H -3.455 1.323 1.016; H -2.581 -0.053 1.678; H -1.909 1.565 1.819; H -1.649 1.668 -0.702; H -2.313 0.060 -0.836; C -0.931 -2.708 0.060; C -0.082 -1.689 0.814; H -0.554 -2.868 -0.954; H -1.970 -2.381 -0.026; H -0.938 -3.682 0.555; H -0.460 -1.564 1.834; H 0.944 -2.057 0.920; C 1.188 2.562 0.444; C 1.112 1.136 0.983; H 1.527 2.572 -0.593; H 0.212 3.052 0.472; H 1.877 3.179 1.024; H 2.109 0.684 0.999; H 0.770 1.137 2.024; O 0.708 -0.112 -1.501; H 0.191 -0.496 -2.206"}}, {"species": "C2H6", "name": "ethane", "formula": "C2H6", "smiles": "CC", "spin": "singlet"}], "run_times": ["search over shapes, conformers and spins, with the learned potential OrbMol-v2, 4 runs (3 to 29 atoms): 12 to 74 s each on 4 vCPUs (AMD EPYC, Intel Xeon).", "PBE0-D3(BJ) relaxations and vibrations, in the DFT code (29 atoms): 116 s on 16 vCPUs (AMD EPYC).", "single points in four functionals, with PBE0's charges and bond orders, in the DFT code, 2 runs (29 to 32 atoms): 79 to 123 s each on 16 vCPUs (AMD EPYC).", "PBE0-D3(BJ) relaxations and vibrations, in the DFT code, 2 runs (3 to 8 atoms): 7 to 12 s each on 4 vCPUs (AMD EPYC).", "single points in four functionals, with PBE0's charges and bond orders, in the DFT code, 2 runs (3 to 8 atoms): 13 to 19 s each on 4 vCPUs (AMD EPYC).", "PBE0-D3(BJ) relaxations and vibrations, in the DFT code (24 atoms): 138 s on 8 vCPUs (AMD EPYC).", "single points in four functionals, with PBE0's charges and bond orders, in the DFT code (24 atoms): 105 s on 8 vCPUs (AMD EPYC).", "CCSD(T) in a triple-zeta basis, and MP2 in a quadruple-zeta one, in the DFT code, 2 runs (29 to 32 atoms): 26 to 40 s each on one H200.", "CCSD(T) in a triple-zeta basis, and MP2 in a quadruple-zeta one, in the DFT code, 2 runs (3 to 8 atoms): 3 to 8 s each on 4 vCPUs (AMD EPYC).", "CCSD(T) in a triple-zeta basis, and MP2 in a quadruple-zeta one, in the DFT code (24 atoms): 288 s on 32 vCPUs (AMD EPYC).", "search for the saddle point, with the learned potential OrbMol-v2 (32 atoms): 776 s on 4 vCPUs (AMD EPYC).", "PBE0-D3(BJ) saddle search and vibrations, in the DFT code (32 atoms): 117 s on 16 vCPUs (AMD EPYC)."]}